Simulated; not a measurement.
{"material": "amorphous Hf₇₆Y₁₆Al₈ oxide", "family": "amorphous high-κ oxides", "design": {"base": "Hf", "second": "Al", "second_percent": 8, "third": "Y", "third_percent": 16, "fourth": null, "fourth_percent": 0, "nitrogen": 0}, "nominal_atomic_percent": {"Al": 2.78, "Hf": 26.39, "O": 65.28, "Y": 5.56}, "method": "One cell of this glass, which learned potentials quenched from the melt and DFT then relaxed. One cell's values scatter about the glass's. Springs kept the hot anions from pairing. So fast a quench leaves more disorder than a real glass has, and the composition may really crystallise or unmix. VASP then calculated the cells in r²SCAN+rVV10 at one k-point, without spin. A cell counts as relaxed if no force is over 0.15 eV/Å. A learned potential proposes how the ions follow a strain or a field, and directions in which it slides are pinned. That can leave one cell's modulus a fifth too high. The moduli are Voigt's averages, an upper bound. Neighbours are counted within 1.32 times the cation's usual distance to its three nearest anions, and their means are over the cations. The mean bond length averages each kind of bond's median. The formation energy is from the elements' crystals and molecules, whose runs had their own cutoff and k-meshes, with no correction. The electrons' responses are plain r²SCAN's. The spectrum is of independent electrons on a finer mesh, with the empty bands raised by HSE06's shift. Tauc's line is fitted where α is 30,000 to 200,000 per cm, and no gap is given where it ends well below the cells' lowest transitions. The index is at 633 nm, from ε∞ in a finite field, with that spectrum's dispersion.", "check_against_measurements": {"summary": "Against measurements on dense films and bulk glasses of oxides and oxynitrides, this method's mean error, and its root-mean-square error in a change, were: density 1% low and 5% (45 cases); Young's modulus 18% low and 21% (29 cases); index 1% high and 3% (34 cases); dielectric constant κ 3% low and 37% (76 cases); Tauc gap 13% low and 23% (31 cases, and 1 with no value). Over amorphous materials of all sorts, they were 1% high and 2% for 50 bond lengths, and 1% high and 13% for 53 coordination numbers. No formation energy or thermal conductivity was compared.", "properties": {"density": {"bar": "met", "least_change_taken_as_resolved": "12%"}, "Young's modulus": {"bar": "missed, with an error in a change of 21% (23% among films), against a bar of 11% and 64% for predicting no change", "least_change_taken_as_resolved": "26%"}, "refractive index": {"bar": "missed, with an error in a change of 4.1% among films, against a bar of 3.5% and 19% for predicting no change", "least_change_taken_as_resolved": "7%"}, "dielectric constant κ": {"bar": "missed, with an error in a change of 37% (45% among films), against a bar of 15% and 90% for predicting no change", "least_change_taken_as_resolved": "57%"}, "Tauc gap": {"bar": "missed, with an error in a change of 23%, against a bar of 9% and 39% for predicting no change", "least_change_taken_as_resolved": "26%"}, "mean bond length": {"bar": "missed, with an error in a change of 2.7% among films, against a bar of 2% and 22% for predicting no change", "least_change_taken_as_resolved": "4%"}, "mean coordination number": {"bar": "missed, with an error in a change of 13% (15% among films), against a bar of 10% and 69% for predicting no change", "least_change_taken_as_resolved": "17%"}}}, "atoms_in_the_cell": {"Al": 3, "Hf": 26, "O": 64, "Y": 5}, "density_g_per_cm3": 8.591, "youngs_modulus_gpa": 150.023, "mean_coordination": 6.382, "mean_bond_length_angstrom": 2.127, "formation_energy_ev_per_atom": -3.728, "static_dielectric_constant": 21.694, "refractive_index": 2.061, "tauc_gap_ev": 5.488, "bulk_modulus_gpa": 138.836, "shear_modulus_gpa": 56.831, "electronic_dielectric_constant": 4.131, "hse06_gap_between_levels_at_gamma_ev": 5.186, "failures": [], "structure_from_the_learned_potential": {"cubic_cell_side_angstrom": 10.645, "positions_angstrom": {"Al": [[2.534, 6.933, 10.401], [8.971, 10.218, 9.307], [3.31, 7.791, 7.928]], "Hf": [[5.686, 10.326, 2.979], [9.798, 4.718, 5.79], [9.998, 1.93, 1.249], [2.173, 4.566, 7.483], [0.926, 9.895, 2.917], [2.073, 4.78, 4.046], [8.612, 9.39, 1.58], [6.031, 9.907, 7.633], [10.419, 6.982, 9.031], [7.305, 2.916, 3.665], [0.992, 4.214, 10.406], [3.211, 1.712, 8.059], [0.736, 1.937, 5.449], [8.557, 10.376, 4.834], [7.407, 6.807, 3.706], [4.309, 2.52, 5.011], [7.741, 6.399, 7.598], [5.224, 5.141, 6.439], [3.224, 10.017, 5.368], [1.034, 9.95, 8.112], [3.177, 1.961, 1.897], [4.951, 4.07, 9.675], [0.5, 7.531, 5.296], [3.77, 7.7, 2.869], [5.068, 4.81, 2.237], [10.32, 6.533, 2.102]], "O": [[0.73, 6.415, 0.195], [1.336, 2.673, 1.102], [9.451, 0.322, 0.257], [2.877, 5.225, 9.926], [2.655, 7.98, 1.196], [8.615, 3.48, 4.892], [4.052, 7.682, 9.607], [7.032, 0.929, 4.104], [6.835, 3.29, 9.949], [0.108, 3.279, 6.907], [9.835, 0.41, 2.793], [2.539, 2.873, 6.188], [4.138, 3.484, 0.891], [9.762, 6.826, 6.863], [1.232, 5.551, 5.841], [7.545, 8.909, 3.449], [4.615, 1.984, 9.45], [2.498, 0.102, 9.204], [9.367, 6.28, 4.232], [10.175, 4.662, 1.44], [2.082, 0.181, 1.603], [5.297, 2.979, 3.14], [4.689, 0.695, 1.377], [5.813, 5.522, 0.467], [7.153, 4.855, 2.794], [1.744, 7.933, 8.974], [0.585, 5.229, 8.561], [3.475, 6.221, 7.181], [2.228, 8.646, 4.004], [1.611, 0.472, 4.359], [5.473, 9.943, 9.613], [7.594, 0.568, 8.622], [4.17, 3.799, 7.744], [3.237, 5.65, 2.513], [5.109, 8.716, 1.658], [10.266, 0.646, 8.487], [3.864, 4.756, 4.983], [5.995, 3.439, 5.615], [8.456, 4.509, 7.313], [1.089, 6.525, 3.51], [2.769, 2.933, 3.548], [9.945, 8.877, 8.608], [1.87, 0.563, 6.787], [8.243, 2.65, 1.828], [1.669, 8.611, 6.543], [10.52, 8.572, 1.743], [7.408, 9.748, 6.22], [4.686, 8.999, 4.272], [0.424, 3.6, 4.299], [7.133, 0.077, 1.623], [6.035, 5.499, 8.323], [8.339, 7.06, 1.783], [10.165, 9.062, 4.554], [8.042, 8.985, 10.392], [9.797, 3.114, 10.107], [6.811, 6.317, 5.72], [9.624, 1.061, 5.833], [5.438, 6.596, 3.265], [4.176, 9.084, 7.064], [4.525, 0.957, 6.532], [8.582, 6.312, 9.538], [6.726, 8.098, 8.143], [4.127, 0.759, 3.939], [1.914, 3.028, 8.919]], "Y": [[3.597, 9.755, 0.175], [9.025, 2.425, 8.059], [6.396, 1.154, 10.508], [8.062, 4.618, 0.553], [6.202, 7.725, 10.267]]}}, "structure_relaxed_by_dft": {"cubic_cell_side_angstrom": 10.616, "positions_angstrom": {"Al": [[2.522, 6.916, 10.372], [8.955, 10.206, 9.279], [3.294, 7.779, 7.902]], "Hf": [[5.679, 10.289, 2.974], [9.766, 4.7, 5.765], [9.975, 1.945, 1.262], [2.154, 4.552, 7.453], [0.929, 9.853, 2.905], [2.057, 4.76, 4.017], [8.594, 9.372, 1.567], [6.02, 9.899, 7.613], [10.386, 6.969, 9.019], [7.271, 2.915, 3.668], [1.001, 4.194, 10.381], [3.207, 1.709, 8.039], [0.737, 1.924, 5.441], [8.541, 10.353, 4.811], [7.367, 6.792, 3.697], [4.291, 2.506, 4.999], [7.718, 6.397, 7.577], [5.198, 5.144, 6.412], [3.208, 9.979, 5.355], [1.032, 9.936, 8.098], [3.197, 1.944, 1.912], [4.947, 4.064, 9.636], [0.5, 7.507, 5.285], [3.751, 7.671, 2.86], [5.051, 4.787, 2.225], [10.268, 6.512, 2.111]], "O": [[0.724, 6.388, 0.202], [1.348, 2.668, 1.116], [9.426, 0.333, 0.262], [2.877, 5.215, 9.888], [2.635, 7.963, 1.195], [8.614, 3.405, 4.899], [4.039, 7.662, 9.579], [7.002, 0.928, 4.099], [6.841, 3.289, 9.899], [0.123, 3.278, 6.895], [9.813, 0.408, 2.789], [2.534, 2.86, 6.175], [4.133, 3.469, 0.879], [9.733, 6.817, 6.848], [1.223, 5.533, 5.812], [7.527, 8.884, 3.437], [4.616, 1.985, 9.422], [2.499, 0.108, 9.188], [9.328, 6.258, 4.218], [10.164, 4.629, 1.466], [2.099, 0.176, 1.611], [5.253, 2.952, 3.117], [4.698, 0.684, 1.37], [5.803, 5.508, 0.462], [7.123, 4.84, 2.806], [1.73, 7.916, 8.953], [0.579, 5.222, 8.534], [3.459, 6.215, 7.14], [2.22, 8.612, 4.001], [1.605, 0.454, 4.356], [5.471, 9.922, 9.588], [7.576, 0.57, 8.581], [4.161, 3.791, 7.708], [3.212, 5.62, 2.476], [5.105, 8.672, 1.655], [10.248, 0.664, 8.478], [3.84, 4.743, 4.959], [5.985, 3.449, 5.565], [8.423, 4.505, 7.286], [1.081, 6.515, 3.495], [2.733, 2.901, 3.559], [9.913, 8.86, 8.579], [1.866, 0.568, 6.771], [8.202, 2.643, 1.825], [1.676, 8.591, 6.526], [10.492, 8.538, 1.736], [7.398, 9.71, 6.197], [4.674, 8.967, 4.269], [0.412, 3.589, 4.288], [7.123, 0.082, 1.627], [6.014, 5.487, 8.294], [8.292, 7.027, 1.768], [10.136, 9.033, 4.53], [8.026, 8.976, 10.349], [9.779, 3.112, 10.088], [6.791, 6.316, 5.702], [9.609, 1.036, 5.84], [5.402, 6.562, 3.282], [4.161, 9.07, 7.052], [4.525, 0.956, 6.506], [8.547, 6.296, 9.522], [6.691, 8.08, 8.113], [4.107, 0.753, 3.91], [1.915, 3.019, 8.898]], "Y": [[3.601, 9.731, 0.168], [8.988, 2.434, 8.039], [6.398, 1.159, 10.486], [8.044, 4.613, 0.546], [6.193, 7.699, 10.241]]}}, "run_times": ["melt and quench on the learned potential PET-MAD-S 1.6 (with VASP's single points, to correct its pressure), 6 runs (98 atoms): 5,998 to 8,536 s each on 4 vCPUs (AMD EPYC).", "r²SCAN+rVV10 relaxation in VASP, 6 runs (98 atoms): 480 to 956 s each on 16 vCPUs (AMD EPYC).", "r²SCAN response to a field in VASP, 4 runs (98 atoms): 788 to 2,147 s each on 16 vCPUs (AMD EPYC, Intel Xeon).", "r²SCAN+rVV10 force constants in VASP, 4 runs (98 atoms): 726 to 1,003 s each on 16 vCPUs (AMD EPYC, Intel Xeon).", "r²SCAN+rVV10 elastic constants in VASP, 6 runs (98 atoms): 943 to 1,438 s each on 16 vCPUs (AMD EPYC).", "HSE06 levels in VASP, 4 runs (98 atoms): 186 to 471 s each on 16 vCPUs (AMD EPYC, Intel Xeon).", "r²SCAN optical spectrum in VASP, 4 runs (98 atoms): 691 to 908 s each on 16 vCPUs (AMD EPYC)."]}